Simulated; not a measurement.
{"series": "Responses to fields and strains: Al0.75Sc0.25N with n As on anion sites, in a cell of 48 formula units, stress-free", "what_changes": "the number n", "about": "These values are gathered from the members' own records, and the series may have further members that aren't given here. A pair of members is compared in the methods that have both. The methods disagree on it if two put it in opposite orders, each by more than any stated margin, and it's otherwise too close to tell if one is within that margin. Signs are counted likewise. A percentage is null where the mean size is within the margin. Agreement between methods doesn't show that they're right.", "quantities": [{"quantity": "the wurtzite phase's static permittivity along c", "methods_and_checks": ["DFT, for one domain at 0 K, from structures that the learned potential PET-MAD proposed. Each functional has its own relaxations. Against measurements, the static permittivity of stress-free cells in r²SCAN+rVV10 had errors of −35 to +15% (9 values) in AlN and its alloys."], "members": [{"member": "n = 0 (Al36Sc12N48)", "r²SCAN+rVV10": 11.97, "r²SCAN": 11.98, "PBEsol": 12.8, "LDA": 12.58, "HSE06": 11.86}, {"member": "n = 1 (Al36Sc12N47As)", "r²SCAN+rVV10": 12.43, "r²SCAN": 12.47, "PBEsol": 13.37, "LDA": 13.12, "HSE06": 12.29}, {"member": "n = 2 (Al36Sc12N46As2)", "r²SCAN+rVV10": 12.64, "r²SCAN": 12.69, "PBEsol": 13.75, "LDA": 13.48, "HSE06": 12.5}, {"member": "n = 4 (Al36Sc12N44As4)", "r²SCAN+rVV10": 14.62, "r²SCAN": 14.66, "PBEsol": 16.35, "LDA": 16.13, "HSE06": 14.35}], "agreement": {"margin": 0.05, "all methods": {"on_each_member's_sign": {"agree": 4, "disagree": 0}, "on_each_pair's_order": {"agree": 6, "disagree": 0}}, "r²SCAN against r²SCAN+rVV10": {"on_each_member's_sign": {"agree": 4, "disagree": 0}, "on_each_pair's_order": {"agree": 6, "disagree": 0}, "mean_difference": 0.035, "mean_absolute_difference_as_percent_of_the_mean_size": 0.3, "mean_absolute_difference_in_changes_between_members_as_percent_of_their_mean_size": 1.5}, "PBEsol against r²SCAN+rVV10": {"on_each_member's_sign": {"agree": 4, "disagree": 0}, "on_each_pair's_order": {"agree": 6, "disagree": 0}, "mean_difference": 1.15, "mean_absolute_difference_as_percent_of_the_mean_size": 8.9, "mean_absolute_difference_in_changes_between_members_as_percent_of_their_mean_size": 35.2}, "LDA against r²SCAN+rVV10": {"on_each_member's_sign": {"agree": 4, "disagree": 0}, "on_each_pair's_order": {"agree": 6, "disagree": 0}, "mean_difference": 0.912, "mean_absolute_difference_as_percent_of_the_mean_size": 7.1, "mean_absolute_difference_in_changes_between_members_as_percent_of_their_mean_size": 34.9}, "HSE06 against r²SCAN+rVV10": {"on_each_member's_sign": {"agree": 4, "disagree": 0}, "on_each_pair's_order": {"agree": 6, "disagree": 0}, "mean_difference": -0.165, "mean_absolute_difference_as_percent_of_the_mean_size": 1.3, "mean_absolute_difference_in_changes_between_members_as_percent_of_their_mean_size": 5.9}}}, {"quantity": "the wurtzite phase's e33, in C/m²", "methods_and_checks": ["DFT, for one domain at 0 K, from structures that the learned potential PET-MAD proposed. Each functional has its own relaxations. Against measurements, the constants e of stress-free cells in r²SCAN+rVV10 had errors of −13 to +24% (14 values) in AlN and its alloys."], "members": [{"member": "n = 0 (Al36Sc12N48)", "r²SCAN+rVV10": 2.25, "r²SCAN": 2.17, "PBEsol": 2.36, "LDA": 2.49, "HSE06": 2.27}, {"member": "n = 1 (Al36Sc12N47As)", "r²SCAN+rVV10": 2.16, "r²SCAN": 2.09, "PBEsol": 2.27, "LDA": 2.39, "HSE06": 2.17}, {"member": "n = 2 (Al36Sc12N46As2)", "r²SCAN+rVV10": 1.98, "r²SCAN": 1.91, "PBEsol": 2.1, "LDA": 2.2, "HSE06": 1.99}, {"member": "n = 4 (Al36Sc12N44As4)", "r²SCAN+rVV10": 2.21, "r²SCAN": 2.14, "PBEsol": 2.41, "LDA": 2.52, "HSE06": 2.22}], "agreement": {"margin": 0.015, "all methods": {"on_each_member's_sign": {"agree": 4, "disagree": 0}, "on_each_pair's_order": {"agree": 5, "disagree": 1}}, "r²SCAN against r²SCAN+rVV10": {"on_each_member's_sign": {"agree": 4, "disagree": 0}, "on_each_pair's_order": {"agree": 6, "disagree": 0}, "mean_difference": -0.0725, "mean_absolute_difference_as_percent_of_the_mean_size": 3.4, "mean_absolute_difference_in_changes_between_members_as_percent_of_their_mean_size": 3.5}, "PBEsol against r²SCAN+rVV10": {"on_each_member's_sign": {"agree": 4, "disagree": 0}, "on_each_pair's_order": {"agree": 5, "disagree": 1}, "mean_difference": 0.135, "mean_absolute_difference_as_percent_of_the_mean_size": 6.3, "mean_absolute_difference_in_changes_between_members_as_percent_of_their_mean_size": 32.6}, "LDA against r²SCAN+rVV10": {"on_each_member's_sign": {"agree": 4, "disagree": 0}, "on_each_pair's_order": {"agree": 5, "disagree": 1}, "mean_difference": 0.25, "mean_absolute_difference_as_percent_of_the_mean_size": 11.6, "mean_absolute_difference_in_changes_between_members_as_percent_of_their_mean_size": 32.6}, "HSE06 against r²SCAN+rVV10": {"on_each_member's_sign": {"agree": 4, "disagree": 0}, "on_each_pair's_order": {"agree": 6, "disagree": 0}, "mean_difference": 0.0125, "mean_absolute_difference_as_percent_of_the_mean_size": 0.6, "mean_absolute_difference_in_changes_between_members_as_percent_of_their_mean_size": 3.5}}}, {"quantity": "the wurtzite phase's d33 with its plane clamped, in pm/V", "methods_and_checks": ["DFT, for one domain at 0 K, from structures that the learned potential PET-MAD proposed. Each functional has its own relaxations. Against measurements, the constants d of stress-free cells in r²SCAN+rVV10 had errors of −22 to +28% (9 values) in AlN and its alloys."], "members": [{"member": "n = 0 (Al36Sc12N48)", "r²SCAN+rVV10": 9.06, "r²SCAN": 8.66, "PBEsol": 10.55, "LDA": 10.84, "HSE06": 9.2}, {"member": "n = 1 (Al36Sc12N47As)", "r²SCAN+rVV10": 8.59, "r²SCAN": 8.23, "PBEsol": 9.94, "LDA": 10.13, "HSE06": 8.66}, {"member": "n = 2 (Al36Sc12N46As2)", "r²SCAN+rVV10": 7.42, "r²SCAN": 7.18, "PBEsol": 8.65, "LDA": 8.73, "HSE06": 7.51}, {"member": "n = 4 (Al36Sc12N44As4)", "r²SCAN+rVV10": 8.99, "r²SCAN": 8.69, "PBEsol": 10.92, "LDA": 11.04, "HSE06": 9.15}], "agreement": {"margin": 0.05, "all methods": {"on_each_member's_sign": {"agree": 4, "disagree": 0}, "on_each_pair's_order": {"agree": 5, "disagree": 1}}, "r²SCAN against r²SCAN+rVV10": {"on_each_member's_sign": {"agree": 4, "disagree": 0}, "on_each_pair's_order": {"agree": 5, "disagree": 0, "too_close_to_tell": 1}, "mean_difference": -0.325, "mean_absolute_difference_as_percent_of_the_mean_size": 3.8, "mean_absolute_difference_in_changes_between_members_as_percent_of_their_mean_size": 10.2}, "PBEsol against r²SCAN+rVV10": {"on_each_member's_sign": {"agree": 4, "disagree": 0}, "on_each_pair's_order": {"agree": 5, "disagree": 1}, "mean_difference": 1.5, "mean_absolute_difference_as_percent_of_the_mean_size": 17.6, "mean_absolute_difference_in_changes_between_members_as_percent_of_their_mean_size": 42.1}, "LDA against r²SCAN+rVV10": {"on_each_member's_sign": {"agree": 4, "disagree": 0}, "on_each_pair's_order": {"agree": 5, "disagree": 1}, "mean_difference": 1.67, "mean_absolute_difference_as_percent_of_the_mean_size": 19.6, "mean_absolute_difference_in_changes_between_members_as_percent_of_their_mean_size": 46.2}, "HSE06 against r²SCAN+rVV10": {"on_each_member's_sign": {"agree": 4, "disagree": 0}, "on_each_pair's_order": {"agree": 5, "disagree": 0, "too_close_to_tell": 1}, "mean_difference": 0.115, "mean_absolute_difference_as_percent_of_the_mean_size": 1.4, "mean_absolute_difference_in_changes_between_members_as_percent_of_their_mean_size": 6.0}}}, {"quantity": "the wurtzite phase's thickness coupling kt², in %", "methods_and_checks": ["DFT, for one domain at 0 K, from structures that the learned potential PET-MAD proposed. Each functional has its own relaxations. Against measurements, the coupling of stress-free cells in r²SCAN+rVV10 had errors of −4 to +94% (7 values) in AlN and its alloys."], "members": [{"member": "n = 0 (Al36Sc12N48)", "r²SCAN+rVV10": 16.1, "r²SCAN": 15.0, "PBEsol": 18.0, "LDA": 19.5, "HSE06": 16.6}, {"member": "n = 1 (Al36Sc12N47As)", "r²SCAN+rVV10": 14.4, "r²SCAN": 13.5, "PBEsol": 16.0, "LDA": 17.2, "HSE06": 14.7}, {"member": "n = 2 (Al36Sc12N46As2)", "r²SCAN+rVV10": 11.6, "r²SCAN": 10.9, "PBEsol": 13.0, "LDA": 13.8, "HSE06": 11.9}, {"member": "n = 4 (Al36Sc12N44As4)", "r²SCAN+rVV10": 13.3, "r²SCAN": 12.5, "PBEsol": 15.4, "LDA": 16.3, "HSE06": 13.8}], "agreement": {"margin": 0.15, "all methods": {"on_each_member's_sign": {"agree": 4, "disagree": 0}, "on_each_pair's_order": {"agree": 6, "disagree": 0}}, "r²SCAN against r²SCAN+rVV10": {"on_each_member's_sign": {"agree": 4, "disagree": 0}, "on_each_pair's_order": {"agree": 6, "disagree": 0}, "mean_difference": -0.875, "mean_absolute_difference_as_percent_of_the_mean_size": 6.3, "mean_absolute_difference_in_changes_between_members_as_percent_of_their_mean_size": 8.9}, "PBEsol against r²SCAN+rVV10": {"on_each_member's_sign": {"agree": 4, "disagree": 0}, "on_each_pair's_order": {"agree": 6, "disagree": 0}, "mean_difference": 1.75, "mean_absolute_difference_as_percent_of_the_mean_size": 12.6, "mean_absolute_difference_in_changes_between_members_as_percent_of_their_mean_size": 16.4}, "LDA against r²SCAN+rVV10": {"on_each_member's_sign": {"agree": 4, "disagree": 0}, "on_each_pair's_order": {"agree": 6, "disagree": 0}, "mean_difference": 2.85, "mean_absolute_difference_as_percent_of_the_mean_size": 20.6, "mean_absolute_difference_in_changes_between_members_as_percent_of_their_mean_size": 26.0}, "HSE06 against r²SCAN+rVV10": {"on_each_member's_sign": {"agree": 4, "disagree": 0}, "on_each_pair's_order": {"agree": 6, "disagree": 0}, "mean_difference": 0.4, "mean_absolute_difference_as_percent_of_the_mean_size": 2.9, "mean_absolute_difference_in_changes_between_members_as_percent_of_their_mean_size": 5.5}}}, {"quantity": "the wurtzite phase's C33, in GPa", "methods_and_checks": ["DFT, for one domain at 0 K, from structures that the learned potential PET-MAD proposed. Each functional has its own relaxations. Against measurements, the stiffness of stress-free cells in r²SCAN+rVV10 had errors of −16 to +14% (19 values) in AlN and its alloys."], "members": [{"member": "n = 0 (Al36Sc12N48)", "r²SCAN+rVV10": 248.0, "r²SCAN": 251.0, "PBEsol": 224.0, "LDA": 230.0, "HSE06": 246.0}, {"member": "n = 1 (Al36Sc12N47As)", "r²SCAN+rVV10": 252.0, "r²SCAN": 254.0, "PBEsol": 228.0, "LDA": 235.0, "HSE06": 250.0}, {"member": "n = 2 (Al36Sc12N46As2)", "r²SCAN+rVV10": 266.0, "r²SCAN": 267.0, "PBEsol": 243.0, "LDA": 252.0, "HSE06": 264.0}, {"member": "n = 4 (Al36Sc12N44As4)", "r²SCAN+rVV10": 246.0, "r²SCAN": 246.0, "PBEsol": 221.0, "LDA": 229.0, "HSE06": 243.0}], "agreement": {"margin": 1.5, "all methods": {"on_each_member's_sign": {"agree": 4, "disagree": 0}, "on_each_pair's_order": {"agree": 5, "disagree": 0, "too_close_to_tell": 1}}, "r²SCAN against r²SCAN+rVV10": {"on_each_member's_sign": {"agree": 4, "disagree": 0}, "on_each_pair's_order": {"agree": 6, "disagree": 0}, "mean_difference": 1.5, "mean_absolute_difference_as_percent_of_the_mean_size": 0.6, "mean_absolute_difference_in_changes_between_members_as_percent_of_their_mean_size": 15.6}, "PBEsol against r²SCAN+rVV10": {"on_each_member's_sign": {"agree": 4, "disagree": 0}, "on_each_pair's_order": {"agree": 6, "disagree": 0}, "mean_difference": -24.0, "mean_absolute_difference_as_percent_of_the_mean_size": 9.5, "mean_absolute_difference_in_changes_between_members_as_percent_of_their_mean_size": 9.4}, "LDA against r²SCAN+rVV10": {"on_each_member's_sign": {"agree": 4, "disagree": 0}, "on_each_pair's_order": {"agree": 5, "disagree": 0, "too_close_to_tell": 1}, "mean_difference": -16.5, "mean_absolute_difference_as_percent_of_the_mean_size": 6.5, "mean_absolute_difference_in_changes_between_members_as_percent_of_their_mean_size": 18.8}, "HSE06 against r²SCAN+rVV10": {"on_each_member's_sign": {"agree": 4, "disagree": 0}, "on_each_pair's_order": {"agree": 6, "disagree": 0}, "mean_difference": -2.25, "mean_absolute_difference_as_percent_of_the_mean_size": 0.9, "mean_absolute_difference_in_changes_between_members_as_percent_of_their_mean_size": 4.7}}}]}